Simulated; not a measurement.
{"formula": "TaBS", "space_group": "P-3m1", "property": "Bader charges", "method": {"name": "r²SCAN+rVV10, with Bader's analysis of the density", "program": "our DFT code", "known_error": "In our tests on over 100 crystals, our DFT code's and VASP's mean charges of an element differed by 0.01 e in the median, and by about 0.3 e at most, in perchlorates, where our DFT code's match a calculation with all the electrons."}, "notes": ["A Bader charge is not an oxidation state: in a salt it's usually smaller, and in an alloy it also counts how the atoms share the space.", "Our own script averages the atoms' charges, and gives any maximum of the density on a bond between two like atoms of a non-metal or metalloid to those atoms.", "Electrons between the atoms, as in an electride, count as an atom's unless the density has a maximum there.", "The values leave out spin–orbit coupling."], "caution": "The crystal's structure or ground state is in some doubt; see the notes after the results.", "structure": {"cell": {"a": 3.198, "c": 9.5}, "sites": [["Ta", "2c", 0, 0, 0.1651], ["B", "2d", "1/3", "2/3", 0.0012], ["S", "2d", "1/3", "2/3", 0.6639]], "relaxed_in": "r²SCAN+rVV10", "starting_structure": "a calculated one from the Alexandria database"}, "values": {"mean_charges_e": {"Ta": 1.73, "B": -0.86, "S": -0.87}, "mean_basin_volumes_Å3": {"Ta": 11.5, "B": 8.6, "S": 22.0}}, "ground_state": {"method": "r²SCAN+rVV10", "program": "our DFT code", "energy_above_hull_meV_per_atom": 17, "magnetic_order": "none"}, "notes_on_the_results": {"notes": ["The remaining notes are on the crystal's structure and ground state.", "The crystal's relaxation began in space group C2/m with 6 atoms in the primitive cell, and ended within 0.03 Å of the higher symmetry of space group P-3m1.", "The crystal lies 17 meV per atom above another structure of this formula, one from our own calculations in space group R3m."]}, "run_times": {"this_property": ["Our DFT code, r²SCAN+rVV10 single point with Bader charges (6 atoms, 1,152 k-points): 11 s on 16 vCPUs (AMD EPYC)."]}}